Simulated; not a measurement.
{"formula": "YSc3Ga2", "space_group": "Immm", "property": "plasma frequency and Fermi velocity", "method": {"name": "r²SCAN", "program": "The DFT code and BoltzTraP2 26.3.1", "known_error": "In our tests on 28 metals, its plasma frequencies missed the measured ones by 13% in the median and were mostly too high, most of all in the magnets Fe and FeSn, at 1.7 and 2.6 times the measured."}, "notes": ["BoltzTraP2 interpolated the bands from 372 irreducible k-points. The sums over the Fermi surface are at 300 K, without spin–orbit coupling. The plasma frequency is Drude's, unscreened. All electrons are taken to have one mean free path λ, which isn't calculated. Correlations that make electrons heavier are left out.", "These are the figures of the magnetic order that is given, and can change much with that order."], "caution": "The crystal's structure or ground state is in some doubt; see the notes after the results.", "values": {"plasma_frequency_eV": 1.48, "rms_fermi_velocity_1e5_m_per_s": 1.99, "resistivity_times_mean_free_path_1e-16_ohm_m2": 49.3, "lowest_plasma_frequency_eV": 0.73, "highest_plasma_frequency_eV": 1.83, "resistivity_times_mean_free_path_along_best_axis_1e-16_ohm_m2": 36.4, "resistivity_times_mean_free_path_along_worst_axis_1e-16_ohm_m2": 166, "spin_polarisation_of_current_percent": 30}, "structure": {"cell": {"a": 4.31, "b": 8.952, "c": 14.275}, "sites": [["Y", "4i", 0, 0, 0.1262], ["Sc", "4g", 0, 0.3321, 0], ["Sc", "8l", 0, 0.1944, 0.3274], ["Ga", "4h", 0, 0.356, 0.5], ["Ga", "4j", 0.5, 0, 0.2887]], "relaxed_in": "r²SCAN", "starting_structure": "a calculated one from the Alexandria database"}, "ground_state": {"method": "r²SCAN", "program": "dft", "energy_above_hull_meV_per_atom": 93, "magnetic_order": "ferromagnetic"}, "notes_on_the_results": {"notes": ["The plasma frequency is 1.83 eV along b, 1.64 along a and 0.73 along c, with a root mean square of 1.48.", "The resistivity times λ is 36.4 × 10⁻¹⁶ Ω m² along a, 36.5 along b and 166 along c, with a harmonic mean of 49.3.", "The mean plasma frequency is 1.19 eV for the majority spin and 0.88 eV for the minority spin, which add in squares. In these sums the two spins have 0.23 and 0.25 states per eV and atom, with root-mean-square velocities of 2.32 and 1.63 × 10⁵ m/s. With one relaxation time, the current's spin polarisation is 30%, in favour of the majority spin.", "The remaining notes are on the crystal's structure and ground state.", "Another structure of this formula, one from Alexandria in space group Pmc2_1, lies 63 meV per atom below the crystal.", "DFT often gives a metal weak moments that the real one lacks, so this one's may not be real."]}, "run_times": {"this_property": ["r²SCAN single point with band energies, 5 runs (12 atoms, 400 k-points, spin-polarised): from 49 s (bands at 60 k-points) to 98 s (bands at 320 k-points) on 16 vCPUs (Intel Xeon), summing to 6.5 min.", "BoltzTraP2, band interpolation and Boltzmann transport, 3 runs (12 atoms): from 5 s (18 bands, 60 irreducible k-points) to 6 s (19 bands, 372 irreducible k-points) on 4 vCPUs (AMD EPYC), summing to 16 s.", "Together these used 1.8 vCPU-hours."]}}